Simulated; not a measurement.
{"film": "amorphous In–Ga oxide (In:Ga = 1:5)", "defect": "one N in place of an O", "series": "N atoms in place of O in amorphous In–Ga oxide (In:Ga = 1:5), from site to site", "method": "Plane-wave PAW DFT in our DFT code, at the one k-point (¼, ¼, ¼) and at the film's own fixed lattice. r²SCAN found the structures, with the middle of a smooth cutoff at 330 eV in the searches and then at 540 eV. HSE06, DD-PBE0 and HISS are single points at those structures, at 510 eV. DD-PBE0 has 1/ε∞ = 0.298 of exact exchange, by the film's calculated ε∞, and HISS is a double range-separated hybrid. An even number of electrons was relaxed without spin, and then tested for a lower magnetic state in r²SCAN, but not in the hybrids. \"HSE06, relaxed\" is no single point, but has each structure converged again in HSE06. At each charge DFT relaxed starting structures about the site. Where a first round of those gave a form of the wanted sort, with an even number of electrons, a learned potential proposed more. The lowest form of that sort was taken, which needn't be the lowest in the cell. Where hops were searched, it then settled, step by step, into any lower minimum that it reaches with its charge kept, either over less than 0.2 eV or, if that minimum is no hop away, by a way no higher than its lowest hop. The film wasn't annealed about it. At −1 it's the ion N³⁻ at the chosen O's site, or within 2.5 Å of it. At 0 that N has one hole, and at +1 it's bonded to a neighbouring O, wherever the two then lie. A lone N with two holes, or one that is bonded to several O, wasn't searched. A single hole counts as trapped if two atoms have at least 0.45 of its spin in r²SCAN, by Hirshfeld's moments. r²SCAN tends to spread a hole, and to distort the film too little about it. It may find none where a hybrid would, and the hybrids' single points may bind one too weakly. That, or a missed form, would make the correlation energy U too low. A formation energy has the Fermi level at the same method's conduction edge, counts N from ½N₂ and O from ½O₂ at rest, and has Kumagai and Oba's correction for a charge's images. A level (q/q′) is the Fermi level at which those charges' lowest forms tie. Unless they say otherwise, levels are counted from the same method's conduction edge in the perfect cell, with its atoms at rest, so a positive one is in the band. The valence edge is that cell's highest filled level, and a level under it means that the holes would rather be in the band. Two charges' forms may lie at different places, and what is calculated from both then includes the energy of that move. The edges are from a 2×2×2 mesh through Γ. Electrons that spread over more than a quarter of the atoms are the band's, and give no value. Atoms' charges and spins, lengths and harmonic wavenumbers are r²SCAN's, the last with all but the defect's own atoms held. A free energy adds the ideal gases, those atoms' modes and an O₂'s spin states, less the chosen O's three modes for each O of the film that those atoms include or replace, and no other change in the film's vibrations or edges. To see whether the glass itself had relaxed, each of r²SCAN's forms was undone and relaxed, which can miss a gain. A form one hop away wasn't, and may include one. It's the end of a hop that was recorded, and others may end lower. In, Ga and Zn count as bonded to O, F or N within 2.65, 2.35 and 2.5 Å, and to Cl within 0.35 more. Two anions are bonded within 2.1 Å, or 2.3 with Cl. A metal's count of O leaves out an added O₂. Its bond to O is broken or made if it passes that length by 0.15 Å on both sides. Coordinates are in Å from the middle of the defect's anions, or from the O that has most of a lone hole, as are a form's distances to the chosen site and to other forms. The film's change leaves out any atom that is added or taken out, with its bonds.", "film's_making": "The film is modelled by 8 cubic, periodic and stoichiometric cells of 180 atoms, with no surface and no hydrogen of their own. A learned potential cooled each from a melt, at 10 K/ps from 1,900 to 700 K, at no pressure. r²SCAN relaxed the cells to zero pressure, though a cube keeps a shear stress of about 1 GPa, and aged them: it put a vacancy (neutral, and +2) or a proton at each O, or a hydride beside each metal atom, relaxed, undid that and relaxed again, and kept any form that was over 0.04 eV lower with no O–O or metal–metal bond. A wider search can still find lower ones. A sputtered or ALD film isn't made so, and its structure may differ.", "known_errors": "At 30 sites of ten such defects in three compositions, r²SCAN's search was repeated with up to twice the starts and other random shakes. Of their 55 forms, 51 kept their energy within 0.05 eV. The other four differed by 0.3 to 0.5 eV (20 to 35% of r²SCAN's mean gap), two each way, so a search can miss a lower form. In cells four times as large, relaxed again in r²SCAN at the lower cutoff and with no new search, 55 formation energies moved by 0.13 eV, and 39 levels by 0.12 (root mean squares; both about 9% of that gap). Those of charged added O, of two holes and of two trapped electrons moved by up to 0.5. At the same structures, 16 r²SCAN levels differed in VASP by 0.04 eV, and 47 formation energies by 0.08 (root mean squares; 3 and 6% of that gap). From each method's conduction edge, 27 two-electron levels of added O, and of N, F or Cl in an O's place, lay on average 0.60 eV higher in r²SCAN than in the RPA with G₀W₀'s edge, and 0.42 higher in HSE06 (20 and 14% of G₀W₀'s gap). DD-PBE0's and HISS's differed from the RPA's by 2 and 4% of it (root mean squares).", "lab_check": "No energy or level of this defect in an amorphous film was compared with a measurement, so those and their trends with composition are unchecked. In crystals, the enthalpies of making Zn₃N₂, GaN and InN from their metals' oxides and N₂, with O₂ given off, were compared with measured ones, at 298 K and with r²SCAN's harmonic modes. HSE06's were 8% too low (0.39 eV for each N; a root mean square), which misses our bar of 0.2 eV, DD-PBE0's 8%, r²SCAN's 6% and HISS's 3%. HSE06's changes between metals were off by 22% of the measured changes, within our bar of 50%. In crystalline ZnO, the (0/−1) level's depth under the conduction edge was compared with a measured optical threshold. HSE06's was 45% too shallow (0.95 eV), which misses our bar of 0.3 eV, r²SCAN's 72%, DD-PBE0's 30% and HISS's 27%, though a threshold can overstate a level's depth. There HSE06 puts most of the neutral form's hole on N, as is observed. The level's change between oxides is unchecked. HSE06's gap of amorphous InGaZnO₄ is 21% under measured ones, and DD-PBE0's and HISS's are 8 to 9% over.", "cell": {"atoms": "In12 Ga60 O108", "side_Å": 13.06, "film's_density_g/cm³": 5.5}, "site": "cell 4, site 73 (Ga3), an O that was chosen at random, apart from its cell's others, though its defect then led to a lower form of the cell", "that_O_in_the_perfect_film": {"its_metals_(and_how_many_O_each_has)": "Ga at 1.84 Å (4 O), Ga at 1.91 Å (5 O), Ga at 1.95 Å (5 O)", "Bader_charge_e": -1.3, "electron's_potential_energy_over_the_mean_at_O_eV": -0.21, "atoms_within_3.5_Å_of_it_xyz": "O 0.00 0.00 0.00; Ga 0.17 -0.87 -1.61; Ga -0.03 -1.10 1.56; Ga 0.95 1.67 0.34; O -0.40 0.57 2.61; O 2.55 1.02 -0.41; O -0.64 2.72 0.33; O -0.15 -2.74 0.63; O 1.68 -0.96 2.26; O -0.02 0.34 -2.99; O 1.74 -1.84 -2.02; O -0.93 -2.40 -1.98; O 2.02 1.77 2.04; Ga -2.31 2.47 -0.46"}, "cell's_gap_eV": {"r²SCAN": 1.95, "HSE06": 3.07, "DD-PBE0": 4.27, "HISS": 4.1, "HSE06, relaxed": 3.05}, "calculated_static_permittivity_in_the_correction": 11.8, "charges": [{"charge": "+1", "starting_structures": "33", "it_is": "N bonded to an O", "bonds": ["O–N at 1.534 Å"], "its_anions": [{"atom": "O", "its_metals_(and_how_many_O_each_has)": "Ga at 1.80 Å (5 O)", "Bader_charge_e": -0.86}, {"atom": "N", "its_metals_(and_how_many_O_each_has)": "Ga at 1.85 Å (3 O), Ga at 1.89 Å (3 O)", "Bader_charge_e": -0.9}], "from_the_chosen_site_Å": 0.51, "film's_change": {"furthest_move": "O by 1.52 Å", "move_over_0.5_Å": "3 O and 1 Ga", "bonds_broken": "3 Ga–O", "bonds_made": "2 Ga–O"}, "atoms_within_3.5_Å_xyz": "O 0.66 0.38 -0.06; N -0.66 -0.38 0.06; Ga 0.18 1.72 1.04; Ga -0.47 -1.15 -1.61; Ga -0.33 -1.61 1.46; O 1.23 -1.16 2.32; O -0.58 0.96 2.69; O -1.28 2.71 0.52; O 1.16 -2.19 -1.91; O -0.52 -0.05 -3.10; O 1.84 1.65 2.25; O -0.52 -3.28 0.65", "its_own_atoms'_wavenumbers_cm⁻¹": [798, 728, 609, 454, 258, 186], "highest_filled_Kohn–Sham_level,_where_it's_over_the_valence_edge_and_lies_at_the_defect,_from_the_conduction_edge_eV": {"r²SCAN": -1.07, "HSE06": -2.1, "DD-PBE0": -3.26, "HISS": -3.03, "HSE06, relaxed": -1.95}, "formation_energy_eV": {"r²SCAN": 5.77, "HSE06": 5.84, "DD-PBE0": 6.32, "HISS": 6.25, "HSE06, relaxed": 5.87}, "of_which_the_images'_correction_in_r²SCAN_eV": 0.1, "to_add_for_a_free_energy_eV": {"against": "1 bar of N₂ and 0.2 bar of O₂"}}, {"charge": "0", "starting_structures": "8, of which 1 shared their charge with a band, or had no bond to hold it and 5 trapped their charge on other atoms", "its_anions": [{"atom": "N", "its_metals_(and_how_many_O_each_has)": "Ga at 1.89 Å (3 O), Ga at 1.96 Å (4 O), Ga at 1.97 Å (4 O)", "Bader_charge_e": -1.13, "spin": 0.8}], "atoms_with_at_least_0.1_of_the_hole's_spin": [{"atom": "N", "its_metals_(and_how_many_O_each_has)": "Ga at 1.89 Å (3 O), Ga at 1.96 Å (4 O), Ga at 1.97 Å (4 O)", "Bader_charge_e": -1.13, "spin": 0.8, "is_the_defect's_own_atom": true}], "from_the_chosen_site_Å": 0.08, "film's_change": {"furthest_move": "O by 0.16 Å"}, "atoms_within_3.5_Å_xyz": "N 0.00 0.00 0.00; Ga 0.04 -0.89 -1.67; Ga -0.11 -1.14 1.59; Ga 0.90 1.72 0.36; O 2.51 1.01 -0.37; O -0.49 0.56 2.66; O -0.74 2.74 0.36; O -0.22 -2.80 0.65; O 1.61 -0.96 2.26; O -0.11 0.25 -3.11; O 1.63 -1.88 -2.02; O -1.04 -2.44 -1.99; O 1.95 1.78 2.07; Ga -2.41 2.49 -0.45", "formation_energy_eV": {"r²SCAN": 4.41, "HSE06": 4.49, "DD-PBE0": 4.5, "HISS": 4.59, "HSE06, relaxed": 4.49}}, {"charge": "−1", "starting_structures": "43", "it_is": "a nitride ion", "its_anions": [{"atom": "N", "its_metals_(and_how_many_O_each_has)": "Ga at 1.88 Å (3 O), Ga at 1.97 Å (4 O), Ga at 1.99 Å (3 O), Ga at 2.03 Å (4 O)", "Bader_charge_e": -1.6}], "from_the_chosen_site_Å": 0.35, "film's_change": {"furthest_move": "Ga by 1.13 Å", "move_over_0.5_Å": "1 Ga", "bonds_broken": "1 Ga–O"}, "atoms_within_3.5_Å_xyz": "N 0.00 0.00 0.00; Ga 0.34 -1.07 -1.52; Ga 0.16 -1.17 1.57; Ga -1.44 1.34 -0.31; Ga 1.26 1.51 0.49; O -0.35 2.56 0.57; O -0.19 0.38 2.79; O 2.85 0.80 -0.20; O 0.07 -2.90 0.76; O 0.19 -0.04 -3.06; O 1.88 -1.10 2.30; O -3.09 0.75 0.30; O -2.46 -0.50 -2.12; O -0.75 -2.63 -1.87; O 1.93 -2.04 -1.87; O -1.70 2.23 -1.92", "its_own_atoms'_wavenumbers_cm⁻¹": [704, 601, 473], "formation_energy_eV": {"r²SCAN": 3.39, "HSE06": 3.18, "DD-PBE0": 2.75, "HISS": 3.06, "HSE06, relaxed": 3.15}, "of_which_the_images'_correction_in_r²SCAN_eV": 0.12, "to_add_for_a_free_energy_eV": {"against": "1 bar of N₂ and 0.2 bar of O₂", "100 °C": -0.05}}], "between_the_charges'_forms_in_r²SCAN_Å": {"+1 and 0": 0.4, "+1 and −1": 0.7, "0 and −1": 0.4}, "levels_from_the_conduction_edge_eV": {"(+1/−1)": {"r²SCAN": -1.19, "HSE06": -1.33, "DD-PBE0": -1.79, "HISS": -1.6, "HSE06, relaxed": -1.36}, "(+1/0)": {"r²SCAN": -1.36, "HSE06": -1.35, "DD-PBE0": -1.82, "HISS": -1.67, "HSE06, relaxed": -1.38}, "(0/−1)": {"r²SCAN": -1.01, "HSE06": -1.31, "DD-PBE0": -1.76, "HISS": -1.53, "HSE06, relaxed": -1.34}}, "those_levels_over_the_valence_edge_eV": {"(+1/−1)": {"r²SCAN": 0.76, "HSE06": 1.74, "DD-PBE0": 2.48, "HISS": 2.5, "HSE06, relaxed": 1.69}, "(+1/0)": {"r²SCAN": 0.59, "HSE06": 1.72, "DD-PBE0": 2.45, "HISS": 2.43, "HSE06, relaxed": 1.67}, "(0/−1)": {"r²SCAN": 0.94, "HSE06": 1.76, "DD-PBE0": 2.51, "HISS": 2.57, "HSE06, relaxed": 1.71}}, "correlation_energy_U,_the_second_electron's_level_less_the_first's_eV": {"r²SCAN": 0.35, "HSE06": 0.03, "DD-PBE0": 0.06, "HISS": 0.14, "HSE06, relaxed": 0.04}, "stablest_of_these_charges_at_the_conduction_edge,_before_any_hop": {"r²SCAN": "−1", "HSE06": "−1", "DD-PBE0": "−1", "HISS": "−1", "HSE06, relaxed": "−1"}, "those_methods_agree_on_it": true, "notes": ["Adding this defect and undoing it lowered the cell by 0.62 eV in r²SCAN, so the search began again from the lower cell, in which the chosen O may have moved, and all values are counted from that."], "note_on_the_runs": "A run of rough relaxations has up to four, with the time of all and the steps of the longest.", "run_times": ["rough r²SCAN relaxations of a search, in our DFT code, 97 runs (180 atoms): 60 to 4,755 s each on 4 vCPUs (AMD EPYC, Intel Xeon).", "relaxations with a learned potential, and not DFT, 6 runs (180 atoms): 6 to 12 s each on one shared H100.", "r²SCAN relaxation and single point, in our DFT code, 5 runs (180 atoms): 274 to 734 s each on 8 vCPUs (Intel Xeon).", "single points in HSE06, DD-PBE0, HISS, with the search for lower states, in our DFT code, 4 runs (180 atoms): 39 to 100 s each on one H100.", "HSE06 relaxation and single point, in our DFT code, 4 runs (180 atoms): 26 to 47 s each on one H100.", "r²SCAN force constants by finite differences, in our DFT code, 3 runs (180 atoms): 264 to 358 s each on 8 vCPUs (AMD EPYC, Intel Xeon).", "the molecule N₂ in each method, with its modes, in our DFT code (2 atoms): 297 s on 8 vCPUs (AMD EPYC).", "the molecule O₂ in each method, in our DFT code (2 atoms): 52 s on one H200.", "rough r²SCAN relaxations of a search, in our DFT code (180 atoms): 13 s on one H200.", "single points in r²SCAN, HSE06, DD-PBE0, HISS, with the search for lower states, in our DFT code (180 atoms): 147 s on one H100.", "single points in HSE06, with the search for lower states, in our DFT code (180 atoms): 43 s on one H100.", "r²SCAN relaxation and single point, in our DFT code (180 atoms): 11 s on one H200."]}